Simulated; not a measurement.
{"formula": "CoNi5Rh2", "space_group": "I4/mmm", "property": "magnetocrystalline anisotropy and orbital moments", "method": {"name": "r²SCAN with spin–orbit coupling, in the projected form, by second variation, summed by tetrahedra, without the spins' canting", "program": "dft", "known_error": "On 20 ferromagnetic metals in our tests, given their measured structures and orders, it had the measured easy direction for 16 and the anisotropy constant within a factor of two for 10, but another order can reverse its sign. r²SCAN has no unique form for spins that can tilt. On 60 random magnets with small cells, in the DFT code but with smearing, older PAW data and coarser k-meshes, the spin–orbit part in its multicollinear form, which we trust less, differed from the projected form's by a median of 21%, and had the other sign for 6."}, "notes": ["The anisotropy field is 2K/M, the magnetic hardness is √(K/μ₀M²), and the bound on the energy product is for a coercivity as large as that field.", "The anisotropy is for 0 K, and includes the dipolar energy. We haven't tested the orbital moments against measurements.", "An element's sites are numbered as they come in the structure.", "The remaining notes are on the crystal's structure and ground state.", "r²SCAN puts the magnetic metals Cr, Fe and Co too low in energy beside many of their compounds, so one that has been made can seem unstable, most of all where that element is among its competing phases.", "r²SCAN can give a metal moments that are too large, or that the real one lacks, and can choose the wrong order."], "caution": "The crystal's structure or ground state is in some doubt; see the notes after the results.", "values": {"anisotropy_constant_MJ_per_m3": 0.82, "anisotropy_energy_meV_per_magnetic_atom": 0.079, "easy_axis": "c", "direction_is_clear_of_the_k_point_error": true, "anisotropy_field_T": 2.2, "magnetic_hardness_parameter": 1.06, "bound_on_the_energy_product_kJ_per_m3": 182, "spin_magnetisation_T": 0.96, "orbital_moments_μB": {"spins along c": {"Co": 0.077, "Ni1": 0.038, "Ni2": 0.057, "Rh": 0.065}, "spins along a": {"Co": 0.081, "Ni1": 0.054, "Ni2": 0.05, "Rh": 0.07}}}, "structure": {"cell": {"a": 3.651, "c": 13.878}, "sites": [["Co", "2a", 0, 0, 0], ["Ni", "2b", 0, 0, 0.5], ["Ni", "8g", 0, 0.5, 0.1178], ["Rh", "4e", 0, 0, 0.2501]], "relaxed_in": "r²SCAN", "starting_structure": "a calculated one from the Alexandria database"}, "ground_state": {"method": "r²SCAN", "program": "dft", "energy_above_hull_meV_per_atom": 36, "magnetic_order": "ferromagnetic"}, "notes_on_the_results": {"notes": ["Spin–orbit coupling is added to the collinear state by second variation. In r²SCAN the spin moments within atomic spheres are Co 2.08, Ni1 0.73, Ni2 0.90, Rh 0.86 μB. The magnetic atoms are taken to be those of Co, Ni1 and Ni2.", "The easy axis is c. Spins at right angles to it, along a, cost 0.079 meV per magnetic atom more, so K = 0.82 MJ/m³, to within about 0.05 from the k-points and how they are summed.", "In meV per magnetic atom, the energy along a less that along c is made of +0.080 from spin–orbit coupling in second variation with smearing, +0.000 from removing the smearing and −0.001 from the dipolar fields between the atoms (without a sample's shape). Half the change in each element's spin–orbit energy is Co +0.017, Ni −0.143, Rh +0.202. That splits what two elements cause together equally between them, and would add up to the first part if second order were exact.", "Orbital moments are means over a site's atoms, projected on orthogonalised (Löwdin) atomic orbitals, in second variation, and positive where parallel to the atom's spin.", "The dipolar part is summed over the spin density of the run without spin–orbit coupling. It leaves out each atom's field on itself, taking an atom to be all the points that lie nearest to it.", "In its projected form, r²SCAN sees the spin density only along the direction that is being tested, so a tilt of the spins away from that direction has no exchange field. Symmetry lets the spins cant when they lie along some of these directions. The projected form leaves out the energy of that canting, which can exceed the whole anisotropy, and reverse its sign.", "The finest k-mesh has 13,824 points. The directions' energies are summed on it by tetrahedra, which have no smearing but converge more slowly with the k-mesh. The density, the spin and orbital moments and the elements' shares have a Gaussian smearing of 0.1 eV. The PAW data and the cutoff, of 561 eV, are the defaults of the DFT code.", "The remaining notes are on the crystal's structure and ground state.", "The ground state leaves out spin–orbit coupling, which is strong on Rh, and can change or remove the moments, and with them the order and any gap."]}, "run_times": {"this_property": ["r²SCAN single point (8 atoms, 512 k-points, spin-polarised): 53 s on 4 vCPUs (Intel Xeon).", "NumPy and SciPy, dipolar sum over the spin density: 8 s on 4 vCPUs (Intel Xeon).", "r²SCAN single point with force-theorem magnetic anisotropy, continued from the converged state, 3 runs (8 atoms, 512 k-points, spin-polarised): from 2.4 min to 21 min (13,824-point k-mesh for the non-self-consistent bands) on 4 vCPUs (Intel Xeon), summing to 31 min.", "Together these used 2.1 vCPU-hours."]}}